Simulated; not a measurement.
{"formula": "ErPdP", "space_group": "Pnma", "property": "Seebeck coefficient against doping and temperature", "of": {"carriers": "holes"}, "method": {"name": "Boltzmann equation at a constant relaxation time, on HSE06's bands without spin–orbit coupling, as our own script fitted them to its levels and r²SCAN's", "program": "Our DFT code and BoltzTraP2 26.3.1", "known_error": "In our tests on five undoped semimetals at 300 K, it had the wrong sign in two, and missed the measured coefficients by 8 to 79 μV/K, while it gave another, Fe₂VAl, a false gap of about 1 eV. In later tests with our DFT code on ScAs and WSi₂, whose bands overlap by over 1 eV, it had the right signs, and missed their small coefficients by up to 7 μV/K. In our tests on 16 doped crystals with gaps under 1 eV in r²SCAN, it missed 66 measured coefficients by 20 μV/K in the median, and nine in ten by under 70. Those tests were with spin–orbit coupling."}, "notes": ["BoltzTraP2 interpolated the bands from 450 k-points that symmetry leaves distinct, and misses further points near the edges by about 5 meV.", "Each mass is that of one parabolic band with as many holes and the same conductivity or Seebeck coefficient. Those are of the holes alone, and count the undoped crystal's own among them.", "The values without an axis are for grains of all orientations side by side.", "While one sign of carrier conducts, the coefficient depends on how the relaxation time changes with energy, and not on its length. The second set of values has scattering in proportion to the density of states, which in doped crystals missed measurements by more, nearly always falling short, and sometimes had the wrong sign. Among undoped semimetals it had the measured sign in CoSi, NbP, NbAs, TaAs and ScAs, but on r²SCAN's bands not in Fe₂VAl.", "Doping only moves the Fermi level in the static crystal's bands, which is crude at 10²¹ per cm³. Phonon drag and polarons are left out, and whether the crystal can be so doped or so heated isn't calculated.", "The remaining notes are on the crystal's structure and ground state.", "Er is calculated as trivalent, with its 4f electrons held in the core, so their moment and levels are left out. Its PAW file is pslibrary's, regenerated with an added f projector that was set by agreement with VASP."], "caution": "Some of these results are doubtful; see the notes after them.", "structure": {"cell": {"a": 6.867, "b": 3.965, "c": 7.685}, "sites": [["Er", "4c", 0.032, 0.25, 0.1887], ["Pd", "4c", 0.1484, 0.25, 0.5616], ["P", "4c", 0.2475, 0.25, 0.8773]], "relaxed_in": "r²SCAN", "starting_structure": "a calculated one from the Materials Project"}, "values": {"net_doping_per_cm3": [1e+18, 1e+19, 1e+20, 1e+21], "seebeck_coefficient_microvolt_per_K": {"300 K": [-12, 23, 36, null], "600 K": [-19, -5, 53, null], "900 K": [-25, -18, 38, null]}, "seebeck_coefficient_with_scattering_by_density_of_states_microvolt_per_K": {"300 K": [27, 36, 32, null], "600 K": [61, 64, 47, null], "900 K": [63, 63, 49, null]}, "seebeck_coefficient_by_axis_microvolt_per_K": {"a": {"300 K": [-132, -99, 63, null], "600 K": [-127, -111, 56, null], "900 K": [-114, -105, 2, null]}, "b": {"300 K": [1, 35, 31, null], "600 K": [-1, 11, 48, null], "900 K": [-7, -1, 38, null]}, "c": {"300 K": [3, 30, 44, null], "600 K": [-19, -4, 66, null], "900 K": [-26, -17, 52, null]}}, "conductivity_over_relaxation_time_1e18_per_ohm_m_s": {"300 K": [5.3, 5.4, 15, null], "600 K": [9.9, 9.9, 15, null], "900 K": [14, 14, 16, null]}, "conductivity_over_relaxation_time_by_axis_1e18_per_ohm_m_s": {"a": {"300 K": [1.6, 1.3, 3.2, null], "600 K": [3.4, 3.2, 3.6, null], "900 K": [5.4, 5.2, 4.9, null]}, "b": {"300 K": [11, 11, 32, null], "600 K": [20, 20, 30, null], "900 K": [28, 28, 33, null]}, "c": {"300 K": [3.4, 3.5, 9.1, null], "600 K": [6.2, 6.3, 9.6, null], "900 K": [9.6, 9.6, 11, null]}}, "undoped_seebeck_coefficient_microvolt_per_K": {"300 K": -16, "600 K": -21, "900 K": -26}, "undoped_seebeck_coefficient_with_scattering_by_density_of_states_microvolt_per_K": {"300 K": 27, "600 K": 61, "900 K": 63}, "undoped_seebeck_coefficient_by_axis_microvolt_per_K": {"a": {"300 K": -135, "600 K": -129, "900 K": -115}, "b": {"300 K": -3, "600 K": -2, "900 K": -8}, "c": {"300 K": -1, "600 K": -21, "900 K": -27}}, "undoped_conductivity_over_relaxation_time_1e18_per_ohm_m_s": {"300 K": 5.3, "600 K": 9.9, "900 K": 14}, "undoped_conductivity_over_relaxation_time_by_axis_1e18_per_ohm_m_s": {"a": {"300 K": 1.6, "600 K": 3.4, "900 K": 5.4}, "b": {"300 K": 11, "600 K": 20, "900 K": 28}, "c": {"300 K": 3.3, "600 K": 6.3, "900 K": 9.6}}, "undoped_carriers_of_each_sign_per_cm3": {"300 K": 1.2e+19, "600 K": 3.4e+19, "900 K": 6.3e+19}, "fermi_level_below_the_valence_band_top_eV": {"300 K": [0.05, 0.07, 0.19, null], "600 K": [0.07, 0.08, 0.19, null], "900 K": [0.1, 0.11, 0.19, null]}, "conductivity_mass_in_electron_masses": {"300 K": [0.12, 0.13, 0.19, null], "600 K": [0.17, 0.17, 0.21, null], "900 K": [0.21, 0.21, 0.24, null]}, "seebeck_mass_in_electron_masses": {"300 K": [0.33, 0.36, 0.27, null], "600 K": [0.33, 0.33, 0.28, null], "900 K": [0.29, 0.29, 0.27, null]}, "highest_power_factor_over_relaxation_time_1e10_W_per_m_K2_s": {"300 K": 3.8, "600 K": 4.1, "900 K": 5.3}, "doping_at_that_power_factor_per_cm3": {"300 K": 5e+19, "600 K": 1e+20, "900 K": 3e+20}, "seebeck_coefficient_at_that_power_factor_microvolt_per_K": {"300 K": 66, "600 K": 52, "900 K": 47}, "overlap_of_these_bands_eV": 0.07}, "ground_state": {"method": "r²SCAN", "program": "our DFT code", "energy_above_hull_meV_per_atom": 0, "magnetic_order_without_4f_moments": "none"}, "notes_on_the_results": {"notes": ["The bands are r²SCAN's, corrected by a fit to HSE06's own levels at 69 k-points. Near the edges the fit misses a point that is left out of it by about 26 meV, on average.", "The bands have an overlap of 0.07 eV, against an overlap of 0.06 eV in r²SCAN. A narrow gap or an overlap can change much with the method, and these results with it. The 4f electrons of Er are held in the core. That leaves out their moments, which would scatter the carriers, and their levels, which may lie in the gap and trap them.", "Within 0.3 eV of their top, the valence bands have maxima at a point near k = (0, 0, 0.15) (2 valleys). Here k is in the reciprocal axes of the conventional cell. Near the valence band's top the fit misses one of HSE06's own levels by 28 meV, so a valley there may be only the fit's, and the holes' masses and coefficients may be well off. Near the conduction band's bottom the fit misses one of HSE06's own levels by 28 meV. Valleys with a barrier of under 15 meV between them count as one.", "These bands leave out spin–orbit coupling, which our DFT code can't give with the PAW files that we made to hold 4f in the core. It would change the coefficient wherever it splits or moves a band's edge. In VASP's r²SCAN, the bands have an overlap of 0.04 eV with it, and an overlap of 0.07 eV without.", "If the real crystal has a gap, even HSE06 may leave it too narrow or closed, since the structure was relaxed without one, which can move the bonds that set it.", "The undoped crystal's own electrons and holes change the coefficient by 10 μV/K or more up to 10¹⁹ per cm³ at 300 K, up to 10²⁰ at 600 K and up to 10²⁰ at 900 K, and the second set's often at heavier doping and lower temperature too. Those values, of which some even have their sign reversed, hang on the overlap, and on giving electrons and holes the same relaxation time.", "The undoped values hang on the overlap, and the coefficient above all on the assumption that electrons and holes have the same relaxation time. At 300, 600 and 900 K the two sets disagree even in its sign, so the bands alone don't settle it.", "A null Seebeck coefficient at one doping is where the Fermi level would lie over 0.5 eV beyond the overlap, which wasn't calculated.", "The highest power factor is sought among the dopings of 10¹⁷ to 10²¹ per cm³ that give the coefficient the carriers' own sign, and leave the Fermi level within 0.5 eV of the overlap. At 300, 600 and 900 K its coefficient is under 100 μV/K in size, so the carriers' own conduction of heat would leave a poor thermoelectric.", "The remaining notes are on the crystal's structure and ground state.", "Learned potentials relaxed some other structures of this formula and put them higher, and DFT didn't calculate them, so one may still be lower.", "The ground state's bands, in r²SCAN, touch or overlap only slightly, and that functional can close a real gap."]}, "run_times": {"this_property": ["Our DFT code, r²SCAN single point with band energies, 4 runs (12 atoms, 90 k-points): from 12 s (bands at 12 k-points) to 16 s (bands at 45 k-points) on 4 vCPUs (Intel Xeon), summing to 58 s.", "Our DFT code, r²SCAN single point with band energies, 3 runs (12 atoms, 90 k-points): from 17 s (bands at 141 k-points) to 19 s (bands at 124 k-points) on 16 vCPUs (Intel Xeon), summing to 54 s.", "Gaussian-process model of a hybrid's correction to the bands, 5 runs: 1 to 2 s each on 4 vCPUs (Intel Xeon), summing to 6 s.", "Our DFT code, HSE06 single point with band energies, 4 runs (12 atoms, 45 k-points, light settings): from 2.9 min (bands at 13 k-points) to 5.4 min (bands at 18 k-points) on 16 vCPUs (Intel Xeon), summing to 15 min.", "BoltzTraP2, band interpolation and Boltzmann transport (12 atoms, 8 bands, 450 irreducible k-points): 17 s on 4 vCPUs (Intel Xeon).", "BoltzTraP2, band interpolation and search for valleys (12 atoms, 8 bands, 450 irreducible k-points): 14 s on 4 vCPUs (Intel Xeon).", "Together these used 4.3 vCPU-hours."]}}